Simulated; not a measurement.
{"formula": "Sc2O3", "space_group": "Ia-3", "property": "an insulator's quasiparticle gap, as photoemission measures it", "method": {"name": "a repeat of G₀W₀, starting from the crystal as relaxed in r²SCAN", "program": "VASP 6.6.1", "settings": {"start": "r²SCAN"}, "as_run": ["G₀W₀ was repeated only on a coarser k-mesh and with the smaller bases, with no estimate of the repeat's own error. The corrections for finer meshes and for the largest basis are our DFT code's in both results, and are unchecked."], "by_quantity": ["band gap, least direct gap: G₀W₀ from r²SCAN"], "the_first_calculation_in_general": "One step of many-body perturbation theory corrects a starting functional's band edges for screened exchange and correlation. Excitons, phonons and spin–orbit coupling, which usually lower absorption edges, are left out. Started from r²SCAN it averaged 0.1 eV above 24 simple solids' measured gaps, and started from HSE06 0.3, scattering by 0.2. From r²SCAN, shallow filled d levels left gaps too narrow, by 1.4 eV in CuCl and 0.5 in ZnO, probably partly because our basis is incomplete. Our DFT code calculates the quasiparticle levels. Our own scripts extrapolate them in plane waves and k-points, interpolate the corrections onto the crystal's denser bands, and for heavy atoms may estimate spin–orbit coupling from its effect in r²SCAN."}, "notes": ["VASP repeated G₀W₀ from r²SCAN on the ground state's structure, with its own PAW files, on 1 k-point. VASP also repeated the runs that extrapolate the basis, up to a cutoff of 165 eV in the screening, on a coarse mesh. The corrections for finer meshes and higher cutoffs are our DFT code's."], "caution": "Some of these results are doubtful; see the notes after them.", "structure": {"cell": {"a": 9.836}, "sites": [["Sc", "8a", 0, 0, 0], ["Sc", "24d", 0.2859, 0, 0.25], ["O", "48e", 0.0955, 0.1415, 0.6311]], "relaxed_in": "r²SCAN", "starting_structure": "a measured one from the Crystallography Open Database"}, "values": {"band_gap_by_G₀W₀_from_r²SCAN_in_eV": 6.5, "least_direct_gap_by_G₀W₀_from_r²SCAN_in_eV": 6.5, "excess_of_the_least_direct_gap_over_the_band_gap_by_G₀W₀_from_r²SCAN_in_eV": 0}, "notes_on_the_results": {"notes": ["Band gap by G₀W₀: 6.50 eV with VASP's runs in place of those of our DFT code, against 6.51 from our DFT code alone.", "G₀W₀ was repeated only on a coarser k-mesh and with the smaller bases, with no estimate of the repeat's own error. The corrections for finer meshes and for the largest basis are our DFT code's in both results, and are unchecked."]}, "run_times": {"this_calculation": ["VASP, G₀W₀@r²SCAN quasiparticle energies with their ground state, 2 runs (40 atoms, 1 k-point): 13 min (1,328 bands, 105 eV screening cutoff) and 14 min (1,248 bands, 100 eV screening cutoff) on 16 vCPUs (AMD EPYC).", "VASP, G₀W₀@r²SCAN quasiparticle energies with their ground state (40 atoms, 1 k-point, 2,460 bands, 165 eV screening cutoff): 17 min on 60 vCPUs (Intel Xeon).", "Together these used 24 vCPU-hours."]}}